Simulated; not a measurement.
{"formula": "K3Zn2HF6", "space_group": "I4/mmm", "property": "spin–orbit splittings at the band edges", "method": {"name": "r²SCAN with spin–orbit coupling", "program": "dft", "known_error": "In our tests on 11 semiconductors with no atom heavier than tellurium, r²SCAN's split-off energies were typically 5% under the measured ones (in Carrier and Wei, arXiv:cond-mat/0403409), while its gaps are usually too narrow, and its spin splittings have had only one test against measurement (Sakano et al., arXiv:1205.3005)."}, "notes": ["The bands, and so the gap, were made self-consistent with spin–orbit coupling, with no atom moved.", "The crystal has an inversion, which with time reversal keeps every level twofold, so no band's spins are split.", "Coordinates of k are in the reciprocal axes of the conventional cell.", "The remaining notes are on the crystal's structure and ground state.", "The gap of a halide in r²SCAN is typically 25 to 35% too narrow, by our tests."], "values": {"r²SCAN_gap_without_the_coupling_eV": 3.84, "r²SCAN_gap_with_the_coupling_eV": 3.84, "valence_top_at": "zone-boundary point k = (0.5, 0.5, 0)", "conduction_bottom_at": "zone-boundary point k = (0, 0, 1)", "valence_spin_splitting_meV": 0, "valence_spin_splitting_coefficient_α_eV_Å": 0, "conduction_spin_splitting_meV": 0, "conduction_spin_splitting_coefficient_α_eV_Å": 0}, "structure": {"cell": {"a": 4.141, "c": 19.905}, "sites": [["K", "2a", 0, 0, 0], ["K", "4e", 0, 0, 0.1822], ["Zn", "4e", 0, 0, 0.4128], ["H", "2b", 0, 0, 0.5], ["F", "4e", 0, 0, 0.3127], ["F", "8g", 0, 0.5, 0.0904]], "relaxed_in": "r²SCAN", "starting_structure": "a calculated one, made by putting other elements into a structure from the Materials Project or the Crystallography Open Database and relaxing it with the learned potential PET-OMat"}, "ground_state": {"method": "r²SCAN", "program": "dft", "energy_above_hull_meV_per_atom": 28, "magnetic_order": "none"}, "notes_on_the_results": {"notes": ["Without the coupling, neither edge is a threefold level that lies clear of the other bands, so no split-off energy is given."]}, "run_times": {"this_property": ["r²SCAN+SOC single point with band energies (12 atoms, 64 k-points, with a search for the band edges over many further k-points): 12 s on 16 vCPUs (Intel Xeon)."]}}